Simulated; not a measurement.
{"material": "Pm-3n V₃Si(110) on Im-3m Ta(110)", "family": "joints between two conductors", "design": {"substrate": "Ta", "film": "V3Si", "fit": 1}, "method": "One abrupt interface between two stoichiometric slabs in vacuum, at 0 K, with the film strained to the substrate. Indices are on the axes of each space group's standard setting. Each crystal was relaxed beforehand in r²SCAN+rVV10 in VASP. The learned potential PET-MAD ranked its faces and endings, and with D3 chose the arrangement, and but for magnetic metals and some other magnets set the film's thinning and inner displacements and each slab's far face, which DFT holds as they are. r²SCAN+rVV10 in our DFT code (PAW, 480 eV, dipole correction) relaxed up to 6 Å on each side of the interface, and the same atoms of each slab alone, for up to three pairs of endings. The values are those of the pair with the highest work of separation less the cost of its two cuts, which is the potential's less what the bare slabs gain in DFT.", "check_against_measurements": {"summary": "The works were compared with published values for 30 pairs. The 6 pairs of solid elements, whose values rest on estimated surface energies, were 0.27 J/m² off (root mean square), but the 24 of a metal on a carbide, nitride or boride, mostly measured as liquid drops and then raised by 28% (the median by which the solid metals' calculated surface energies exceed their liquids' measured surface tensions), were 1.3 J/m² too high on average, and their differences hardly beat predicting none (1.15 against 1.26 J/m²). The work functions of 41 faces, nearly all of elements, were 0.31 eV off, and 0.11 eV too low on average. Works between other compounds, and the distance, are unchecked. About a fifth of the library was added after this comparison: most of its magnets, ordered alloys and semimetals, every crystal of over 24 atoms, and those with Pr, Nd or a noble gas.", "properties": {"work of separation": {"bar": "missed, with an error in a change of 1.18 J/m², against a bar of 0.45 and 1.44 for predicting no change", "least_change_taken_as_resolved": "1.45 J/m²"}, "contact potential": {"bar": "missed, with an error in a change of 0.41 eV, against a bar of 0.30 and 0.82 for predicting no change", "least_change_taken_as_resolved": "0.45 eV"}}}, "warnings": ["V₃Si is taken to have no magnetic order, and so has no spin here, whether or not r²SCAN would give it a moment.", "Nothing tests how far the two crystals would react in time, or whether this interface could be grown. Other faces, endings or oxygen contents can give very different values."], "substrate": {"formula": "Ta", "space_group": "Im-3m", "lattice_lengths_A": [3.294, 3.294, 3.294], "face": "(110)", "cells_in_the_ending": 1, "outer_planes_before_relaxing": "Ta, Ta at 2.3 Å", "bare_work_function_eV": 4.96}, "film": {"formula": "V3Si", "space_group": "Pm-3n", "lattice_lengths_A": [4.673, 4.673, 4.673], "face": "(110)", "cells_in_the_ending": 1, "outer_planes_before_relaxing": "V₂, V₂ at 0.8 Å, V₂ at 1.7 Å, Si₂ at 2.5 Å", "on_the_relaxed_bare_face": "each element's outermost atom lies at a depth of 0.0 Å for V and 2.4 Å for Si", "note": "The lattice lengths are the unstrained crystal's, and the bare levels the strained film's.", "bare_work_function_eV": 3.88}, "fit": "1 cell of V₃Si(110) on 4 of Ta(110), with [001] along [1-10], in 30.7 Å² and 52 atoms; the film is strained by −0.3% and −0.3% in the plane and +0.3% along its normal", "values": {"work_of_separation_J_per_m2": 5.17, "shortest_distance_across_A": 2.56, "contact_potential_eV": -1.08}, "standard_errors": {"work_of_separation_J_per_m2": 0.06, "contact_potential_eV": 0.41, "shortest_distance_across_A": 0.07}, "definitions": {"work_of_separation_J_per_m2": "The energy to part the interface into two relaxed slabs, with the film still strained.", "shortest_distance_across_A": "The shortest distance between an atom of the substrate and one of the film.", "contact_potential_eV": "The film's work function less the substrate's, on the bare faces that join.", "standard_errors": "Rough allowances for tied endings, a field in a slab, charge in r²SCAN's bands or a semimetal's gap on the k-mesh. They aren't statistical, and leave out the method's own error."}, "search": ["the learned potential PET-MAD, with D3's dispersion, relaxed 30 placings of 3 pairs of endings, and has a work of separation of 5.62 J/m² for this one", "V₃Si ends, before relaxing and in one cell of its face, in V₂, V₂ at 0.8 Å, V₂ at 1.7 Å, Si₂ at 2.5 Å"], "other_endings": ["in the same DFT with V₃Si ending in Si, V₂ at 0.8 Å, V₂ at 1.7 Å, V₂ at 2.5 Å (the cut goes through a plane of Si₂, and leaves it partly filled, with Si), which ranks 0.15 J/m² behind: contact potential −0.26 eV and work of separation 5.04 J/m², with a bare work function of 4.71 eV for V₃Si and Si–Ta nearest across (its joined cell's furthest atom, of Ta, moved 0.45 Å)", "in the same DFT with V₃Si ending in Si₂, V₂ at 0.8 Å, V₂ at 1.7 Å, V₂ at 2.5 Å, which ranks 0.50 J/m² behind: contact potential −0.03 eV and work of separation 4.69 J/m², with a bare work function of 4.94 eV for V₃Si and Si–Ta nearest across (its joined cell's furthest atom, of Si, moved 0.34 Å)", "another pair of endings ties with the first, in this ranking or in the potential's alone, so its values could have come first"], "bonding": "shortest distance across 2.56 Å (V–Ta, the film's atom first); contacts within 1.17 times their covalent radii and 0.7 Å of both atoms' shortest: V–Ta 45.6 per nm² at 2.56–3.09 Å", "structure": {"cell_A": [[-3.804, 2.69, 0.0], [-3.804, -5.379, 0.0], [0.0, 0.0, 38.4]], "symbols": "Ta Ta Ta Ta Ta Ta Ta Ta Ta Ta Ta Ta Ta Ta Ta Ta Ta Ta Ta Ta Si Si V V V V V V Si Si V V V V V V Si Si V V V V V V Si Si V V V V V V", "substrate_atoms": 20, "positions_from_the_learned_potential_A": [[-4.75, -2.69, 7.68], [-3.8, -1.35, 9.89], [-4.75, -2.69, 12.25], [-3.77, -1.31, 14.55], [-4.71, -2.64, 16.76], [-5.7, -0.0, 7.68], [-4.75, 1.34, 9.89], [-1.9, -2.69, 12.25], [-4.73, 1.38, 14.59], [-5.74, -0.06, 16.76], [-2.85, -0.0, 7.68], [-1.9, 1.34, 9.89], [-2.85, -0.0, 12.25], [-1.93, 1.3, 14.59], [-2.95, -0.15, 17.09], [-3.8, 2.69, 7.68], [-6.66, -1.35, 9.89], [0.0, 0.0, 12.25], [-6.68, -1.39, 14.55], [-7.5, -2.56, 17.1], [-3.37, -0.73, 30.72], [-3.29, -4.65, 30.72], [-1.86, -2.62, 30.16], [-4.81, -2.76, 30.16], [-3.33, 1.35, 29.26], [-1.43, 0.0, 29.25], [-2.81, -3.96, 28.42], [-3.86, -1.41, 28.41], [-5.25, -3.37, 27.63], [-1.43, -2.0, 27.63], [-0.01, 0.0, 26.81], [-2.86, 0.0, 26.81], [-5.24, -1.34, 25.98], [-3.33, -2.69, 25.98], [-0.96, -1.34, 25.17], [-1.91, 1.35, 25.16], [-3.34, -0.67, 24.33], [-3.34, -4.71, 24.33], [-1.91, -2.69, 23.53], [-4.76, -2.69, 23.53], [-3.34, 1.34, 22.7], [-1.43, -0.0, 22.7], [-2.87, -4.05, 21.86], [-3.8, -1.33, 21.86], [-5.22, -3.33, 21.11], [-1.46, -2.05, 21.11], [-0.03, -0.04, 20.2], [-2.83, 0.03, 20.2], [-5.25, -1.35, 19.32], [-3.33, -2.68, 19.32], [-4.83, 1.22, 18.75], [-5.62, -3.93, 18.75]], "relaxed_positions_A": [[-4.75, -2.69, 7.68], [-3.8, -1.35, 9.89], [-4.75, -2.69, 12.25], [-3.78, -1.32, 14.52], [-4.7, -2.62, 16.75], [-5.7, -0.0, 7.68], [-4.75, 1.34, 9.89], [-1.9, -2.69, 12.25], [-4.74, 1.37, 14.58], [-5.76, -0.07, 16.75], [-2.85, -0.0, 7.68], [-1.9, 1.34, 9.89], [-2.85, 0.0, 12.25], [-1.92, 1.32, 14.58], [-2.96, -0.15, 17.13], [-3.8, 2.69, 7.68], [-6.66, -1.35, 9.89], [0.0, 0.0, 12.25], [-6.68, -1.37, 14.52], [-7.5, -2.54, 17.13], [-3.37, -0.73, 30.77], [-3.29, -4.65, 30.77], [-1.85, -2.62, 30.22], [-4.8, -2.76, 30.22], [-3.33, 1.34, 29.31], [-1.43, -0.0, 29.31], [-2.81, -3.96, 28.47], [-3.86, -1.42, 28.47], [-5.24, -3.38, 27.69], [-1.42, -2.01, 27.69], [-0.0, -0.0, 26.86], [-2.86, -0.0, 26.86], [-5.23, -1.34, 26.03], [-3.33, -2.69, 26.03], [-0.96, -1.34, 25.22], [-1.9, 1.34, 25.22], [-3.33, -0.67, 24.39], [-3.33, -4.71, 24.39], [-1.91, -2.7, 23.55], [-4.75, -2.68, 23.55], [-3.33, 1.34, 22.75], [-1.43, -0.0, 22.75], [-2.87, -4.05, 21.89], [-3.8, -1.33, 21.89], [-5.21, -3.34, 21.14], [-1.45, -2.05, 21.14], [-0.01, -0.02, 20.21], [-2.84, 0.01, 20.21], [-5.23, -1.35, 19.32], [-3.33, -2.69, 19.32], [-4.84, 1.22, 18.76], [-5.62, -3.92, 18.76]], "largest_force_eV_per_A": 0.033}, "run_times": ["structure search with the learned potential PET-MAD and D3 (52 atoms): 135 s on 16 vCPUs (AMD EPYC).", "r²SCAN+rVV10 relaxation of a slab in our DFT code, 7 runs (20 to 52 atoms): 44 to 231 s each on 16 vCPUs (AMD EPYC).", "r²SCAN+rVV10 single point of a slab in our DFT code, 7 runs (20 to 52 atoms): 29 to 143 s each on 16 vCPUs (AMD EPYC, Intel Xeon)."]}